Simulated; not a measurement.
{"formula": "Sc2(CN2)3", "space_group": "R-3c", "property": "Bader charges", "method": {"name": "r²SCAN, with Bader's analysis of the density", "program": "our DFT code", "known_error": "In our tests on over 100 crystals, our DFT code's and VASP's mean charges of an element differed by 0.01 e in the median, and by about 0.3 e at most, in perchlorates, where our DFT code's match a calculation with all the electrons."}, "notes": ["A Bader charge is not an oxidation state: in a salt it's usually smaller, and in an alloy it also counts how the atoms share the space.", "Our own script averages the atoms' charges, and gives any maximum of the density on a bond between two like atoms of a non-metal or metalloid to those atoms.", "The remaining notes are on the crystal's structure and ground state.", "The gap in r²SCAN is typically 20 to 30% too narrow, by our tests."], "structure": {"cell": {"a": 5.959, "c": 28.959}, "sites": [["Sc", "12c", 0, 0, 0.1649], ["C", "18e", 0.3026, 0, 0.25], ["N", "36f", 0.0011, 0.4022, 0.957]], "relaxed_in": "r²SCAN", "starting_structure": "a calculated one from the Materials Project"}, "values": {"mean_charges_e": {"Sc": 2.1, "C": 1.84, "N": -1.62}, "mean_basin_volumes_Å3": {"Sc": 9.0, "C": 6.5, "N": 18.0}}, "ground_state": {"method": "r²SCAN", "program": "our DFT code", "energy_above_hull_meV_per_atom": 0, "magnetic_order": "none"}, "notes_on_the_results": {"notes": ["The basins leave out 2% of the cell, where the density is under 0.001 electrons per bohr³."]}, "run_times": {"this_property": ["Our DFT code, r²SCAN single point with Bader charges (22 atoms, 196 k-points): 31 s on 4 vCPUs (Intel Xeon)."]}}